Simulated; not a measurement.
{"formula": "Cs3Ca2PuO6", "space_group": "C2/m", "property": "effective masses", "method": {"name": "r²SCAN without spin–orbit coupling or phonons, as the bare bands' conductivity masses, averaged over each edge's carriers at 300 K", "program": "The DFT code and BoltzTraP2 26.3.1"}, "notes": ["A carrier's mass is the harmonic mean over directions.", "The distance to the next band is the least at one k-point, among the states within 0.1 eV of the edge.", "A density-of-states mass is that of one band with both spins which would hold as many carriers.", "The moments are held in their order, which a real crystal may have lost at 300 K. Another order, even of nearly the same energy, can halve or double a heavy mass.", "Values are capped at 50 mₑ. A heavier mass is only rough, and the interpolation's noise can make it far too light.", "In reality an actinide's 5f bands are much changed by spin–orbit coupling and by correlation, which are left out, so the figures for any edge that is made of them are only a rough guide.", "Coordinates of k are in the reciprocal axes of the conventional cell.", "The remaining notes are on the crystal's structure and ground state.", "A partly filled 5f shell has several states in r²SCAN, and a calculation can end in one that is up to 0.1 eV per atom above the lowest, with another gap and another ranking of the magnetic orders.", "r²SCAN puts the filled 5f levels of plutonium too high and the empty ones too low, so the real gap may be much wider than r²SCAN's, as it was by 1.5 to 2 eV in our tests of three dioxides.", "r²SCAN can choose the wrong magnetic order, or give one to a crystal that really has none."], "caution": "Some of these results are doubtful; see the notes after them.", "structure": {"cell": {"a": 6.156, "b": 10.66, "c": 7.103, "beta": 106.66}, "sites": [["Cs", "2a", 0, 0, 0], ["Cs", "4g", 0, 0.3305, 0], ["Ca", "4h", 0, 0.1665, 0.5], ["Pu", "2d", 0, 0.5, 0.5], ["O", "4i", 0.2546, 0, 0.6694], ["O", "8j", 0.2063, 0.3495, 0.6659]], "relaxed_in": "r²SCAN", "starting_structure": "a calculated one from the Alexandria database"}, "values": {"electron_mass_mₑ": 9.8, "electron_masses_by_direction_mₑ": {"along a": 6.5, "along b": 6.7, "normal to the ab plane": "over 50"}, "electron_density_of_states_mass_mₑ": 6.5, "effective_density_of_conduction_states_at_300_K_per_cm3": 4.2e+20, "conduction_bottom_at": "Γ", "distance_to_the_next_conduction_band_of_its_spin_eV": 0.53, "distance_to_the_conduction_bottom_of_the_other_spin_eV": 1.01, "hole_mass_mₑ": 8.3, "hole_masses_by_direction_mₑ": {"at 11° from the normal to the ab plane": 5.3, "at 11° from a": 7.7, "along b": 23}, "hole_density_of_states_mass_mₑ": 5.7, "effective_density_of_valence_states_at_300_K_per_cm3": 3.4e+20, "valence_top_at": "zone-boundary point k = (0.5, 0.5, −0.5)", "distance_to_the_next_valence_band_of_its_spin_eV": 0.01, "distance_to_the_valence_top_of_the_other_spin_eV": 1.36}, "ground_state": {"method": "r²SCAN", "program": "dft", "energy_above_hull_meV_per_atom": 29, "magnetic_order": "ferromagnetic", "kind_of_order_is_decided_in_this_method": false}, "notes_on_the_results": {"notes": ["Electrons, whose edge lies at Γ: 6.45 mₑ along a, 6.65 along b and 850 normal to the ab plane, with a harmonic mean of 9.78. Their density-of-states mass, that of one band with both spins which would hold as many carriers as all their valleys do, is 6.55 mₑ. At the edge's own wavevector, the next band of its spin lies 0.84 eV higher. Among the states within 0.1 eV of the edge, that vertical distance falls to about 0.53 eV. The other spin's edge lies about 1.01 eV higher.", "The gap of these bands, 0.97 eV, is well under HSE06's, 2.81, so their edges may be other states than the real ones, or have other shapes.", "The remaining notes are on the crystal's structure and ground state.", "The ground state's moments on plutonium are the spins alone, without the orbital moments that spin–orbit coupling brings. The real moments on plutonium, and their order, may be quite different, or they may vanish.", "The magnetic order is undecided, since the lowest states are too close to rank with confidence.", "The gap depends on the order: in r²SCAN and on the same k-points, another state, with opposed spins and no net moment, has a gap that is 0.12 eV wider."], "on_the_method": {"known_error": "We have no test on magnets or on bands as narrow as its electrons' and holes', whose masses depend strongly on the functional, and whose real carriers often hop as small polarons."}}, "run_times": {"this_property": ["r²SCAN single point with band energies, 5 runs (12 atoms, 192 k-points, spin-polarised): from 30 s (bands at 77 k-points) to 87 s (bands at 320 k-points) on 16 vCPUs (Intel Xeon), summing to 5.3 min.", "BoltzTraP2, band interpolation and Boltzmann transport (12 atoms, 4 bands, 329 irreducible k-points): 4 s on 4 vCPUs (AMD EPYC).", "Together these used 85 vCPU-minutes."]}}